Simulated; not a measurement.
{"formula": "Zn3Ta2O8", "space_group": "C2/c", "property": "dielectric response", "method": {"name": "r²SCAN perturbation theory, at 0 K", "program": "dft", "known_error": "In our tests against measurements, in r²SCAN, electronic permittivities under 5, in transition metals' compounds, were typically 10% off (4 crystals), and static ones under 20 were 4% off (85, mostly measured at room temperature)."}, "notes": ["The indices and the reflectance, at normal incidence, hold well below the gap and above the vibrations, and the polarisability is by Clausius and Mossotti's relation. A single permittivity is a mean over directions, and the single index and the reflectance follow from the mean electronic permittivity. The principal indices are listed lowest first, and the birefringence is their spread.", "Tensors have x along a and y in the plane of a and b, and a Born tensor is that of the atom at its site's listed position, with a row for each direction of the field. An element's sites are numbered in the structure's order.", "The listed frequencies are harmonic, at Γ and transverse, with each degenerate set given once. Stability away from Γ wasn't calculated.", "The values leave out spin–orbit coupling.", "The remaining notes are on the crystal's structure and ground state.", "In a wide-gap oxide of Ti, V, Nb, Ta, Mo or W, the gap in r²SCAN is typically 0 to 15% below the measured edge of absorption, by our tests."], "values": {"static_permittivity": 13.9, "electronic_permittivity": 4.16, "ionic_permittivity": 9.74, "refractive_index": 2.04, "principal_refractive_indices": [1.999, 2.047, 2.07], "birefringence": 0.071, "reflectance_below_the_gap": 0.117, "electronic_polarisability_Å3_per_formula_unit": 19.5, "static_permittivity_tensor": [[14.2, 0, -3.5], [0, 13.9, 0], [-3.5, 0, 13.6]], "electronic_permittivity_tensor": [[4.19, 0, -0.13], [0, 4.19, 0], [-0.13, 0, 4.09]], "born_charges_e": [{"site": "Zn1", "mean": 2.4, "tensor": [[2.46, 0, 0.26], [0, 2.28, 0], [-0.09, 0, 2.45]]}, {"site": "Zn2", "mean": 2.35, "tensor": [[2.45, 0.13, 0.01], [0.1, 2.5, 0.16], [0.25, -0.17, 2.1]]}, {"site": "Ta", "mean": 5.86, "tensor": [[5.86, 0.08, -0.7], [0.21, 5.85, 0.22], [-0.81, 0.2, 5.87]]}, {"site": "O1", "mean": -2.38, "tensor": [[-1.28, 0.3, 0.24], [0.39, -2.8, 0.44], [0.21, 0.32, -3.07]]}, {"site": "O2", "mean": -2.33, "tensor": [[-1.7, -0.01, 0.05], [0.15, -3.94, 0.86], [-0.07, 0.66, -1.33]]}, {"site": "O3", "mean": -2.42, "tensor": [[-2.72, 0.14, 0.48], [0.08, -1.21, 0.27], [0.57, 0.33, -3.31]]}, {"site": "O4", "mean": -2.28, "tensor": [[-3.84, 0.11, -0.19], [-0.14, -1.53, -0.32], [-0.11, -0.46, -1.48]]}], "infrared_active_frequencies_cm-1": [68, 71, 107, 111, 128, 143, 148, 155, 192, 209, 220, 228, 246, 259, 278, 285, 300, 304, 325, 374, 386, 416, 441, 459, 490, 498, 505, 526, 550, 595, 595, 639, 662, 702, 777, 797], "permittivity_that_each_adds": [0.02, 0.04, 0.01, 0.04, 0.0, 0.62, 0.18, 0.31, 0.56, 0.34, 1.13, 0.83, 0.01, 0.06, 0.33, 0.51, 0.04, 0.25, 0.57, 0.16, 0.83, 0.04, 0.76, 0.64, 0.14, 0.25, 0.02, 0.2, 0.06, 0.16, 0.15, 0.3, 0.14, 0.0, 0.02, 0.01], "other_optical_frequencies_cm-1": [73, 80, 91, 98, 106, 118, 120, 130, 145, 165, 171, 210, 215, 235, 239, 243, 247, 277, 284, 298, 303, 339, 356, 421, 424, 463, 468, 475, 496, 515, 541, 623, 641, 655, 680, 708, 721, 814, 823], "highest_polar_longitudinal_frequency_cm-1": 816}, "structure": {"cell": {"a": 8.865, "b": 8.411, "c": 9.504, "beta": 116.09}, "sites": [["Zn", "4e", 0, 0.2378, 0.25], ["Zn", "8f", 0.1579, 0.4778, 0.9954], ["Ta", "8f", 0.0813, 0.1424, 0.6272], ["O", "8f", 0.0401, 0.1014, 0.1045], ["O", "8f", 0.0547, 0.3639, 0.5905], ["O", "8f", 0.15, 0.1345, 0.8552], ["O", "8f", 0.1968, 0.3767, 0.3548]], "relaxed_in": "r²SCAN", "starting_structure": "a calculated one from the Materials Project"}, "ground_state": {"method": "r²SCAN", "program": "dft", "energy_above_hull_meV_per_atom": 0, "magnetic_order": "none"}, "notes_on_the_results": {"notes": ["Of the 9.74 that the ions add to the mean permittivity, 1.13 comes from the vibration at 220 cm⁻¹ (kinetic energy 52% O, 24% Ta and 24% Zn), 0.83 from that at 228 cm⁻¹ (57% Zn, 28% O and 15% Ta) and 0.83 from that at 386 cm⁻¹ (78% O and 18% Zn). The lowest vibration that adds 0.1 or more is at 143 cm⁻¹ (62% Zn and 31% O), and adds 0.62. The polar vibrations' mean frequency, weighted by what each adds and taken over inverse squares, is 250 cm⁻¹. That leaves out those under 111 cm⁻¹, which together add only 0.07.", "The lowest optical vibration's kinetic energy is 57% Ta, 32% Zn and 11% O, and the highest one's 98% O.", "The structure's symmetry forbids piezoelectricity."]}, "run_times": {"this_property": ["r²SCAN DFPT Γ-point phonons, permittivity and Born charges with their ground state (26 atoms, 32 k-points, 128-point k-mesh for the field's response in a reduced basis): 25 min on 16 vCPUs (AMD EPYC)."]}}